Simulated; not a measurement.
{"formula": "IrCuAg", "space_group": "P4/nmm", "property": "plasma frequency and Fermi velocity", "method": {"name": "r²SCAN", "program": "The DFT code and BoltzTraP2 26.3.1", "known_error": "In our tests on 28 metals, its plasma frequencies missed the measured ones by 13% in the median and were mostly too high, most of all in the magnets Fe and FeSn, at 1.7 and 2.6 times the measured."}, "notes": ["BoltzTraP2 interpolated the bands from 1377 irreducible k-points. The sums over the Fermi surface are at 300 K, without spin–orbit coupling. The plasma frequency is Drude's, unscreened. All electrons are taken to have one mean free path λ, which isn't calculated. Correlations that make electrons heavier are left out."], "values": {"plasma_frequency_eV": 5.28, "rms_fermi_velocity_1e5_m_per_s": 6.53, "resistivity_times_mean_free_path_1e-16_ohm_m2": 13.6, "lowest_plasma_frequency_eV": 4.04, "highest_plasma_frequency_eV": 5.81, "resistivity_times_mean_free_path_along_best_axis_1e-16_ohm_m2": 11.3, "resistivity_times_mean_free_path_along_worst_axis_1e-16_ohm_m2": 23.1}, "structure": {"origin_choice": 2, "cell": {"a": 2.748, "c": 11.389}, "sites": [["Ir", "2c", 0.25, 0.25, 0.0783], ["Cu", "2c", 0.25, 0.25, 0.7641], ["Ag", "2c", 0.25, 0.25, 0.4034]], "relaxed_in": "r²SCAN", "starting_structure": "a calculated one from the Alexandria database"}, "ground_state": {"method": "r²SCAN", "program": "dft", "energy_above_hull_meV_per_atom": 77, "magnetic_order": "none"}, "notes_on_the_results": {"notes": ["The plasma frequency is 5.81 eV in the ab plane and 4.04 along c, with a root mean square of 5.28. On their own k-mesh, these sums have 0.36 states per eV and atom at the Fermi level.", "The resistivity times λ is 11.3 × 10⁻¹⁶ Ω m² in the ab plane and 23.1 along c, with a harmonic mean of 13.6."]}, "run_times": {"this_property": ["r²SCAN single point with band energies, 5 runs (6 atoms, 512 k-points): from 25 s (bands at 98 k-points) to 44 s (bands at 320 k-points) on 4 vCPUs (Intel Xeon), summing to 2.7 min.", "r²SCAN single point with band energies, 3 runs (6 atoms, 512 k-points): from 9 s (bands at 570 k-points) to 10 s (bands at 688 k-points) on 16 vCPUs (AMD EPYC), summing to 28 s.", "BoltzTraP2, band interpolation and Boltzmann transport, 4 runs (6 atoms, 8 bands): from 14 s (98 irreducible k-points) to 21 s (1,377 irreducible k-points) on 4 vCPUs (Intel Xeon), summing to 68 s.", "Together these used 23 vCPU-minutes."]}}